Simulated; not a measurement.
{"formula": "Pt4Sn5", "space_group": "P6_3/mmc", "property": "electric field gradients and quadrupole couplings", "method": {"name": "r²SCAN", "program": "dft", "known_error": "These runs use's own PAW data, which differ from the ground state's."}, "notes": ["The gradients are for atoms at rest. Vzz is the tensor's principal value of largest size. A site's number counts its element's sites in the structure's order.", "Spin–orbit coupling is left out, which can move the gradients at and beside Pt and Sn. In our tests it moved some heavy elements' by next to nothing, and Bi's in Bi₂Se₃ by over half."], "caution": "Some of these results are doubtful; see the notes after them.", "values": {"sites": {"Pt1": {"Vzz_1e21_V_per_m2": -8.72, "asymmetry": 0.0, "Vzz_axis": "along c (along its bonds to Pt and Sn)"}, "Pt2": {"Vzz_1e21_V_per_m2": -21.9, "asymmetry": 0.0, "Vzz_axis": "along c (towards a neighbouring Pt)"}, "Sn1": {"Vzz_1e21_V_per_m2": 7.6, "asymmetry": 0.0}, "Sn2": {"Vzz_1e21_V_per_m2": 10.4, "asymmetry": 0.0}, "Sn3": {"Vzz_1e21_V_per_m2": 6.74, "asymmetry": 0.0}}}, "structure": {"cell": {"a": 4.259, "c": 24.129}, "sites": [["Pt", "4f", "1/3", "2/3", 0.5798], ["Pt", "4f", "1/3", "2/3", 0.694], ["Sn", "2c", "1/3", "2/3", 0.25], ["Sn", "4e", 0, 0, 0.1409], ["Sn", "4f", "1/3", "2/3", 0.0387]], "relaxed_in": "r²SCAN", "starting_structure": "a calculated one from the Open Quantum Materials Database"}, "ground_state": {"method": "r²SCAN", "program": "dft", "energy_above_hull_meV_per_atom": 16, "magnetic_order": "none"}, "notes_on_the_results": {"notes": ["By Löwdin's projections in the DFT code, Pt1's d orbitals hold 9.05 electrons, and dxy + dx²−y² − (dxz + dyz)/2 − dz² is +0.05, with z along the axis of Vzz; Pt2's d orbitals hold 9.06 electrons, and dxy + dx²−y² − (dxz + dyz)/2 − dz² is +0.05, with z along the axis of Vzz. These counts move charge from anions to cations, so they compare only between sites with like neighbours, and to about 0.03 electron. A positive imbalance makes Vzz more positive, but uneven p orbitals, which aren't counted, often outweigh it.", "The gradient at Pt1 and Pt2 is what is left of large parts that cancel.", "At Sn1, Sn2 and Sn3, a coarser mesh of k-points may change the gradient by up to a quarter, or by 0.04 × 10²¹ V/m² where it is small.", "We haven't compared a gradient at Pt1 and Pt2 with measurement, so the known error doesn't cover it."]}, "run_times": {"this_property": ["r²SCAN single point with electric field gradients (18 atoms, 675 k-points): 81 s on 4 vCPUs (Intel Xeon).", "r²SCAN single point with electric field gradients on a coarser k-mesh as a check (18 atoms, 288 k-points): 2.5 min on 4 vCPUs (Intel Xeon).", "r²SCAN single point (18 atoms, 288 k-points): 1.9 min on 4 vCPUs (Intel Xeon).", "Together these used 23 vCPU-minutes."]}}